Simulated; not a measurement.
{"formula": "La2RuGa12", "space_group": "P4/nbm", "property": "Bader charges", "method": {"name": "r²SCAN, with Bader's analysis of the density", "program": "our DFT code", "known_error": "In our tests on over 100 crystals, our DFT code's and VASP's mean charges of an element differed by 0.01 e in the median, and by about 0.3 e at most, in perchlorates, where our DFT code's match a calculation with all the electrons."}, "notes": ["Sites are numbered by element in the order of the structure's list, and are given only where an element's atoms differ by 0.05 e or more.", "A Bader charge is not an oxidation state: in a salt it's usually smaller, and in an alloy it also counts how the atoms share the space.", "Our own script averages the atoms' charges, and gives any maximum of the density on a bond between two like atoms of a non-metal or metalloid to those atoms.", "Electrons between the atoms, as in an electride, count as an atom's unless the density has a maximum there."], "caution": "The crystal's structure or ground state is in some doubt; see the notes after the results.", "values": {"mean_charges_e": {"La": 1.41, "Ru": -0.98, "Ga": -0.15}, "charges_of_unlike_sites_e": {"Ga1": -0.62, "Ga2": -0.45, "Ga3": 0.14, "Ga4": -0.07}, "mean_basin_volumes_Å3": {"La": 22.9, "Ru": 20.1, "Ga": 19.0}}, "structure": {"origin_choice": 2, "cell": {"a": 6.067, "c": 15.958}, "sites": [["La", "4h", 0.75, 0.25, 0.2422], ["Ru", "2c", 0.75, 0.25, 0], ["Ga", "4g", 0.25, 0.25, 0.1838], ["Ga", "4g", 0.25, 0.25, 0.3378], ["Ga", "8m", -0.0001, 1.0001, 0.0845], ["Ga", "8m", 0.028, 0.972, 0.5756]], "relaxed_in": "r²SCAN", "starting_structure": "a calculated one from the Alexandria database"}, "ground_state": {"method": "r²SCAN", "program": "our DFT code", "energy_above_hull_meV_per_atom": 32, "magnetic_order": "none"}, "notes_on_the_results": {"notes": ["The remaining notes are on the crystal's structure and ground state.", "The crystal's relaxation moved far from the starting structure."]}, "run_times": {"this_property": ["Our DFT code, r²SCAN single point with Bader charges (30 atoms, 144 k-points): 52 s on 16 vCPUs (Intel Xeon)."]}}